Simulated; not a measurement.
{"formula": "LaMgCu2Zn2", "space_group": "P-3m1", "property": "optical response and colour of a metal", "method": {"name": "r²SCAN", "program": "dft", "known_error": "In our tests on 21 metals, its reflectance near 633 nm missed the measured one by 4 percentage points in the median, but by 19 to 28 in copper, TiN and AuAl₂, and in an earlier test by 38 in VN."}, "notes": ["The spectrum is that of independent particles, without local fields or spin–orbit coupling. The free electrons' damping isn't calculated, but taken as 0.1 eV. The transitions between bands are smeared by 0.1 eV, and their lifetimes, which would smooth peaks and dips, are left out.", "A reflectance is a flat surface's at normal incidence, and the colour is that of its mirror reflection in daylight. They and ε are means over polarisations. The film is free-standing and has that mean ε, and the sunlight is AM1.5G. The sphere is far smaller than the wavelength, and a value for a range is a mean over photon energy. The dip is the lowest clear local minimum from 390 to 750 nm, and its place is only rough.", "r²SCAN puts the filled d bands of Cu too high, so any transitions from them begin too low, in a true metal by some tenths of an eV. r²SCAN misplaces the f levels of La, so the transitions from or to them are unreliable.", "The lowest plasmon is taken as the first energy at which ε₁ rises through zero with an ε₂ under 2, or under 5 if that zero is sharp. The strongest peak of energy loss can lie far higher. Over 8 eV ε₁ often grazes zero, so the plasmon can be many eV wide, and another zero could have counted. Its energy hasn't been tested against measurement."], "structure": {"cell": {"a": 4.301, "c": 6.981}, "sites": [["La", "1a", 0, 0, 0], ["Mg", "1b", 0, 0, 0.5], ["Cu", "2d", "1/3", "2/3", 0.3121], ["Zn", "2d", "1/3", "2/3", 0.6916]], "relaxed_in": "r²SCAN", "starting_structure": "a calculated one from the Alexandria database"}, "values": {"unscreened_plasma_energy_of_free_electrons_eV": 4.61, "least_unscreened_plasma_energy_over_polarisations_eV": 3.07, "polarisation_of_plasmon_and_onset": "across c", "lowest_plasmon_eV": 11.63, "interband_onset_eV": null, "reflectance_percent": {"450 nm": 54, "550 nm": 54, "633 nm": 62, "650 nm": 64}, "permittivity_at_633_nm": {"ε1": -7.3, "ε2": 12}, "dip_in_reflectance": {"wavelength_nm": 480, "reflectance_percent": 51}, "interband_ε2": {"0.5 eV": 78, "0.75 eV": 59, "1 eV": 43, "1.25 eV": 27, "1.5 eV": 22, "2 eV": 12, "3 eV": 11, "5 eV": 6.9}, "plasmonic_quality_−ε1/ε2_at_633_nm": 0.59, "colour_CIELAB": {"L*": 79, "a*": 5, "b*": 2, "C*": 5}, "sunlight_absorbed_by_an_opaque_piece_percent": 33, "daylight_through_a_10_nm_film_percent": 33, "width_of_hyperbolic_range_eV": 0.0, "absorption_of_a_small_sphere_in_water_um2_per_um3": {"400 to 700 nm": 21, "700 to 1350 nm": 4.1}, "mean_interband_ε2_from_800_to_2500_nm": 43}, "ground_state": {"method": "r²SCAN", "program": "dft", "energy_above_hull_meV_per_atom": 39, "magnetic_order": "none"}, "notes_on_the_results": {"notes": ["The free electrons' plasma energy is 4.61 eV (5.2 across c and 3.1 along c). The plasmon is given for light polarised across c, where the crystal conducts best. With the transitions between bands, the lowest plasmon lies at 11.63 eV, where that polarisation's ε₁ rises through zero and ε₂, with the free electrons' part, is 0.85.", "For light polarised across c, the ε₂ of the transitions between bands is already over 1 at 0.3 eV, the lowest energy that is looked at, so no onset is given. A clear window, in which it stays under 1 just above the plasmon, is looked for only where the plasmon lies under 5 eV.", "At 633 nm, depending on the polarisation, it reflects 64% across c and 58% along c, a contrast of 6 points.", "The absorption of a small sphere of it in water has no strong, clear peak between 0.5 and 5 eV, but rises to 77 μm² per μm³ by 5 eV. The sphere's plasmon needs ε₁ near −3.5 and a small ε₂."]}, "run_times": {"this_property": ["r²SCAN single point with independent-particle optics (6 atoms, 700 k-points, 89 bands, k·p interpolation between the k-points): 64 s on 4 vCPUs (AMD EPYC)."]}}